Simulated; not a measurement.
{"formula": "BaMg2Ge2", "space_group": "I4/mmm", "property": "dilute substitutional solute", "of": {"solute": "Rh"}, "method": {"name": "r²SCAN supercell, relaxed in a fixed cell and corrected for its strain", "program": "dft", "known_error": "In pure non-magnetic metals, plain r²SCAN missed 22 measured heats of solution by 0.13 eV on average and up to 0.5, 32 changes of volume by 0.6 Å³ and up to 3.8, with transition metals' the worst, and 18 bindings with a vacancy by 0.07 eV and up to 0.2, and all three heats at saturation were 0.3 to 0.7 eV too high; no compound was checked."}, "notes": ["One atom of Rh took the place of one of Ge or Mg or Ba in a supercell of 50 atoms that repeats every 10.4 Å, and the atoms were relaxed in the fixed cell. Each of three unlike sites was calculated."], "caution": "Some of these results are doubtful; see the notes after them.", "values": {"replaces": "Ge", "heat_of_solution_from_its_element_eV": -0.46, "chemical_potential_of_the_replaced_atom_for_that_heat_from_its_element_eV": -0.59, "heat_of_solution_at_saturation_eV": 0.54, "change_of_volume_Å3_per_solute_atom": -7.4}, "structure": {"cell": {"a": 4.666, "c": 11.353}, "sites": [["Ba", "2a", 0, 0, 0], ["Mg", "4d", 0, 0.5, 0.25], ["Ge", "4e", 0, 0, 0.3839]], "relaxed_in": "r²SCAN", "starting_structure": "a measured one from the Crystallography Open Database"}, "ground_state": {"method": "r²SCAN", "program": "dft", "energy_above_hull_meV_per_atom": 0, "magnetic_order": "none"}, "notes_on_the_results": {"notes": ["Its heat of solution on Ge is −0.46 eV, counted from fcc Rh (space group Fm-3m), so dissolving it gives off heat. That is for the growth of the host that favours the solute most, with a chemical potential, counted from the element at 0 K, of −0.59 eV for Ge, in equilibrium with solid BaMgGe from the Materials Project and solid Ba₅Mg₁₉Ge₁₂ (structure by analogy). The heat would be −0.38 eV on Mg and 1.41 eV on Ba, in the growth that favours each. So those differences needn't be site preferences. The Rh prefers the site of Ge to that of Mg by 0.26 eV where the host is grown poorest in Ge, the site of Mg to that of Ge by 0.11 eV where it is poorest in Mg, and the site of Mg to that of Ge by 0.30 eV where it is poorest in Ba. At saturation the heat on Ge is 0.54 eV, with chemical potentials, counted from the elements at 0 K, of −0.99 eV for Rh and −0.59 eV for Ge, in equilibrium with solid BaMgGe from the Materials Project, solid Ba₅Mg₁₉Ge₁₂ (structure by analogy) and solid Mg₃Rh₂Ge₂ (structure by analogy). That heat depends on how stable solid Ba₅Mg₁₉Ge₁₂ and solid Mg₃Rh₂Ge₂ really are, for which only a predicted structure was used. The higher the heat at saturation, the less dissolves.", "With the Rh on Ge, relaxing moves the nearest atoms: 1 Ge by 0.03 Å inwards; 4 Mg by 0.14 Å inwards. The Rh ends 0.10 Å off the site, and as nearest neighbours has 1 Ge at 2.50 Å and 4 Mg at 2.70 Å. By the cell's stress and the host's bulk modulus, each atom of Rh would shrink the crystal by 7.4 Å³, or 30% of a mean atom's volume. The Rh has next to no moment.", "On Mg the Rh would change the volume by −14.8 Å³, and has 4 Ge at 2.56 to 2.60 Å and 4 Mg at 3.21 to 3.27 Å. On Ba it would change the volume by −10.6 Å³, ends 1.98 Å off the site, and has 4 Ge at 2.64 Å, 2 Mg at 2.78 Å and 1 Ba at 2.87 Å.", "No site between the atoms was calculated. Each cell was relaxed again after the Rh had been pushed 0.3 Å off its place, so that no symmetry could hold it. That lowered the cell's energy by 2.17 eV for the lone Rh on Ba, and the results above are for that form. A lower form may still have been missed. Zero-point motion and the entropy of vibrations are left out."]}, "run_times": {"this_property": ["Choice of a supercell: 3 s on 16 vCPUs (AMD EPYC).", "r²SCAN single point, 11 runs: from 25 s (5 atoms, 1,500 k-points) to 6.6 min (50 atoms, 150 k-points, spin-polarised) on 16 vCPUs (AMD EPYC), summing to 25 min.", "r²SCAN relaxation in a fixed cell, 12 runs (50 atoms, 18 k-points): from 19 s (4 steps) to 7.2 min (spin-polarised, 22 steps) on 16 vCPUs (AMD EPYC), summing to 24 min.", "Together these used 13 vCPU-hours.", "Its runs, timed or not, include those on the perfect crystal, but not any shared ones behind its elements' energies and its competing phases."]}}